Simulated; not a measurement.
{"series": "Ions by the loss of Me from MMe2Br, in the gas", "what_changes": "the central atom, M", "about": "These values are gathered from the members' own records, and the series may have further members that aren't given here. A pair of members is compared in the methods that have both. The methods disagree on it if two put it in opposite orders, each by more than any stated margin, and it's otherwise too close to tell if one is within that margin. Signs are counted likewise. A percentage is null where the mean size is within the margin. Agreement between methods doesn't show that they're right.", "quantities": [{"quantity": "the threshold at 0 K of dissociative attachment, with the electron on what is lost, in eV", "methods_and_checks": ["A threshold is the least energy that an electron has to bring for the parts at rest, with no barrier or resonance calculated, and a negative one means that the step gives out energy. Single points in PySCF, in a triple-zeta basis with diffuse functions (quadruple zeta for CCSD(T)), on ωB97X-D3(BJ) structures, with a shared spin–orbit shift and, unless the value is vertical, zero-point energy. A member may never have been made. Each ion has the lowest form that any start reached. Other isomers weren't searched for, and may lie lower. Thresholds of attachment aren't checked against measurements."], "members": [{"member": "e⁻ + BMe2Br → BMeBr + CH3⁻", "ωB97M-V": 4.5, "PBE0-D3(BJ)": 4.43, "r²SCAN-D4": 4.25, "B2GP-PLYP-D3(BJ)": 4.43, "CCSD(T)": 4.38}, {"member": "e⁻ + AlMe2Br → AlMeBr + CH3⁻", "ωB97M-V": 3.55, "PBE0-D3(BJ)": 3.44, "r²SCAN-D4": 3.36, "B2GP-PLYP-D3(BJ)": 3.48, "CCSD(T)": 3.47}, {"member": "e⁻ + GaMe2Br → GaMeBr + CH3⁻", "ωB97M-V": 3.12, "PBE0-D3(BJ)": 3.14, "r²SCAN-D4": 3.04, "B2GP-PLYP-D3(BJ)": 3.17, "CCSD(T)": 3.15}, {"member": "e⁻ + InMe2Br → InMeBr + CH3⁻", "ωB97M-V": 2.63, "PBE0-D3(BJ)": 2.61, "r²SCAN-D4": 2.48, "B2GP-PLYP-D3(BJ)": 2.61, "CCSD(T)": 2.6}, {"member": "e⁻ + SiMe2Br → SiMeBr + CH3⁻", "ωB97M-V": 2.23, "PBE0-D3(BJ)": 2.6, "r²SCAN-D4": 2.63, "B2GP-PLYP-D3(BJ)": 2.45, "CCSD(T)": 2.3}, {"member": "e⁻ + GeMe2Br → GeMeBr + CH3⁻", "ωB97M-V": 1.62, "PBE0-D3(BJ)": 1.85, "r²SCAN-D4": 1.83, "B2GP-PLYP-D3(BJ)": 1.75, "CCSD(T)": 1.65}, {"member": "e⁻ + SnMe2Br → SnMeBr + CH3⁻", "ωB97M-V": 1.33, "PBE0-D3(BJ)": 1.47, "r²SCAN-D4": 1.45, "B2GP-PLYP-D3(BJ)": 1.33, "CCSD(T)": 1.28}], "agreement": {"margin": 0.05, "all methods": {"on_each_member's_sign": {"agree": 7, "disagree": 0}, "on_each_pair's_order": {"agree": 20, "disagree": 1}}, "PBE0-D3(BJ) against ωB97M-V": {"on_each_member's_sign": {"agree": 7, "disagree": 0}, "on_each_pair's_order": {"agree": 20, "disagree": 0, "too_close_to_tell": 1}, "mean_difference": 0.08, "mean_absolute_difference_as_percent_of_the_mean_size": 5.1, "mean_absolute_difference_in_changes_between_members_as_percent_of_their_mean_size": 15.4}, "r²SCAN-D4 against ωB97M-V": {"on_each_member's_sign": {"agree": 7, "disagree": 0}, "on_each_pair's_order": {"agree": 20, "disagree": 1}, "mean_difference": 0.00857, "mean_absolute_difference_as_percent_of_the_mean_size": 7.4, "mean_absolute_difference_in_changes_between_members_as_percent_of_their_mean_size": 21.2}, "B2GP-PLYP-D3(BJ) against ωB97M-V": {"on_each_member's_sign": {"agree": 7, "disagree": 0}, "on_each_pair's_order": {"agree": 21, "disagree": 0}, "mean_difference": 0.0343, "mean_absolute_difference_as_percent_of_the_mean_size": 3.0, "mean_absolute_difference_in_changes_between_members_as_percent_of_their_mean_size": 9.4}, "CCSD(T) against ωB97M-V": {"on_each_member's_sign": {"agree": 7, "disagree": 0}, "on_each_pair's_order": {"agree": 21, "disagree": 0}, "mean_difference": -0.0214, "mean_absolute_difference_as_percent_of_the_mean_size": 2.2, "mean_absolute_difference_in_changes_between_members_as_percent_of_their_mean_size": 6.1}}}, {"quantity": "the threshold at 0 K of dissociative ionisation, in eV", "methods_and_checks": ["A threshold is the least energy that an electron has to bring for the parts at rest, with no barrier or resonance calculated, and a negative one means that the step gives out energy. Single points in PySCF, in a triple-zeta basis with diffuse functions (quadruple zeta for CCSD(T)), on ωB97X-D3(BJ) structures, with a shared spin–orbit shift and, unless the value is vertical, zero-point energy. A member may never have been made. Each ion has the lowest form that any start reached. Other isomers weren't searched for, and may lie lower. The check that follows covers only the members that are marked as within it. On 16 measured thresholds of dissociative ionisation (of halomethanes, three hydrides and three carbonyls), ωB97M-V is off by a mean of 0.25 eV (2.1%), which passes the limit of 3% that was set beforehand, as do its trends."], "members": [{"member": "e⁻ + BMe2Br → BMeBr⁺ + CH3 + 2 e⁻", "ωB97M-V": 11.04, "PBE0-D3(BJ)": 11.05, "r²SCAN-D4": 10.85, "B2GP-PLYP-D3(BJ)": 10.96, "CCSD(T)": 11.08}, {"member": "e⁻ + AlMe2Br → AlMeBr⁺ + CH3 + 2 e⁻", "ωB97M-V": 10.34, "PBE0-D3(BJ)": 10.29, "r²SCAN-D4": 10.19, "B2GP-PLYP-D3(BJ)": 10.24, "CCSD(T)": 10.38}, {"member": "e⁻ + GaMe2Br → GaMeBr⁺ + CH3 + 2 e⁻", "ωB97M-V": 10.02, "PBE0-D3(BJ)": 9.94, "r²SCAN-D4": 9.88, "B2GP-PLYP-D3(BJ)": 9.94, "CCSD(T)": 10.08}, {"member": "e⁻ + InMe2Br → InMeBr⁺ + CH3 + 2 e⁻", "ωB97M-V": 9.5, "PBE0-D3(BJ)": 9.37, "r²SCAN-D4": 9.28, "B2GP-PLYP-D3(BJ)": 9.37, "CCSD(T)": 9.5}, {"member": "e⁻ + SiMe2Br → SiMeBr⁺ + CH3 + 2 e⁻", "ωB97M-V": 10.76, "PBE0-D3(BJ)": 10.83, "r²SCAN-D4": 10.69, "B2GP-PLYP-D3(BJ)": 10.75, "CCSD(T)": 10.88}, {"member": "e⁻ + GeMe2Br → GeMeBr⁺ + CH3 + 2 e⁻", "ωB97M-V": 10.34, "PBE0-D3(BJ)": 10.31, "r²SCAN-D4": 10.2, "B2GP-PLYP-D3(BJ)": 10.31, "CCSD(T)": 10.43}, {"member": "e⁻ + SnMe2Br → SnMeBr⁺ + CH3 + 2 e⁻", "ωB97M-V": 9.83, "PBE0-D3(BJ)": 9.72, "r²SCAN-D4": 9.59, "B2GP-PLYP-D3(BJ)": 9.69, "CCSD(T)": 9.83}], "agreement": {"margin": 0.05, "all methods": {"on_each_member's_sign": {"agree": 7, "disagree": 0}, "on_each_pair's_order": {"agree": 20, "disagree": 0, "too_close_to_tell": 1}}, "PBE0-D3(BJ) against ωB97M-V": {"on_each_member's_sign": {"agree": 7, "disagree": 0}, "on_each_pair's_order": {"agree": 20, "disagree": 0, "too_close_to_tell": 1}, "mean_difference": -0.0457, "mean_absolute_difference_as_percent_of_the_mean_size": 0.7, "mean_absolute_difference_in_changes_between_members_as_percent_of_their_mean_size": 13.1}, "r²SCAN-D4 against ωB97M-V": {"on_each_member's_sign": {"agree": 7, "disagree": 0}, "on_each_pair's_order": {"agree": 20, "disagree": 0, "too_close_to_tell": 1}, "mean_difference": -0.164, "mean_absolute_difference_as_percent_of_the_mean_size": 1.6, "mean_absolute_difference_in_changes_between_members_as_percent_of_their_mean_size": 10.6}, "B2GP-PLYP-D3(BJ) against ωB97M-V": {"on_each_member's_sign": {"agree": 7, "disagree": 0}, "on_each_pair's_order": {"agree": 20, "disagree": 0, "too_close_to_tell": 1}, "mean_difference": -0.0814, "mean_absolute_difference_as_percent_of_the_mean_size": 0.8, "mean_absolute_difference_in_changes_between_members_as_percent_of_their_mean_size": 9.0}, "CCSD(T) against ωB97M-V": {"on_each_member's_sign": {"agree": 7, "disagree": 0}, "on_each_pair's_order": {"agree": 20, "disagree": 0, "too_close_to_tell": 1}, "mean_difference": 0.05, "mean_absolute_difference_as_percent_of_the_mean_size": 0.5, "mean_absolute_difference_in_changes_between_members_as_percent_of_their_mean_size": 8.2}}}, {"quantity": "the threshold at 0 K of dissociative attachment, with the electron on what remains, in eV", "methods_and_checks": ["A threshold is the least energy that an electron has to bring for the parts at rest, with no barrier or resonance calculated, and a negative one means that the step gives out energy. Single points in PySCF, in a triple-zeta basis with diffuse functions (quadruple zeta for CCSD(T)), on ωB97X-D3(BJ) structures, with a shared spin–orbit shift and, unless the value is vertical, zero-point energy. A member may never have been made. Each ion has the lowest form that any start reached. Other isomers weren't searched for, and may lie lower. Thresholds of attachment aren't checked against measurements."], "members": [{"member": "e⁻ + BMe2Br → BMeBr⁻ + CH3", "ωB97M-V": 3.69, "PBE0-D3(BJ)": 3.74, "r²SCAN-D4": 3.58, "B2GP-PLYP-D3(BJ)": 3.69, "CCSD(T)": 3.54}, {"member": "e⁻ + AlMe2Br → AlMeBr⁻ + CH3", "ωB97M-V": 1.9, "PBE0-D3(BJ)": 1.84, "r²SCAN-D4": 1.81, "B2GP-PLYP-D3(BJ)": 1.88, "CCSD(T)": 1.82}, {"member": "e⁻ + GaMe2Br → GaMeBr⁻ + CH3", "ωB97M-V": 1.17, "PBE0-D3(BJ)": 1.2, "r²SCAN-D4": 1.07, "B2GP-PLYP-D3(BJ)": 1.2, "CCSD(T)": 1.18}, {"member": "e⁻ + InMe2Br → InMeBr⁻ + CH3", "ωB97M-V": 0.51, "PBE0-D3(BJ)": 0.48, "r²SCAN-D4": 0.32, "B2GP-PLYP-D3(BJ)": 0.41, "CCSD(T)": 0.43}, {"member": "e⁻ + SiMe2Br → SiMeBr⁻ + CH3", "ωB97M-V": 1.41, "PBE0-D3(BJ)": 1.45, "r²SCAN-D4": 1.33, "B2GP-PLYP-D3(BJ)": 1.43, "CCSD(T)": 1.36}, {"member": "e⁻ + GeMe2Br → GeMeBr⁻ + CH3", "ωB97M-V": 0.59, "PBE0-D3(BJ)": 0.62, "r²SCAN-D4": 0.47, "B2GP-PLYP-D3(BJ)": 0.61, "CCSD(T)": 0.57}, {"member": "e⁻ + SnMe2Br → SnMeBr⁻ + CH3", "ωB97M-V": 0.13, "PBE0-D3(BJ)": 0.11, "r²SCAN-D4": -0.03, "B2GP-PLYP-D3(BJ)": 0.06, "CCSD(T)": 0.06}], "agreement": {"margin": 0.05, "all methods": {"on_each_member's_sign": {"agree": 6, "disagree": 0, "too_close_to_tell": 1}, "on_each_pair's_order": {"agree": 21, "disagree": 0}}, "PBE0-D3(BJ) against ωB97M-V": {"on_each_member's_sign": {"agree": 7, "disagree": 0}, "on_each_pair's_order": {"agree": 21, "disagree": 0}, "mean_difference": 0.00571, "mean_absolute_difference_as_percent_of_the_mean_size": 2.8, "mean_absolute_difference_in_changes_between_members_as_percent_of_their_mean_size": 3.6}, "r²SCAN-D4 against ωB97M-V": {"on_each_member's_sign": {"agree": 6, "disagree": 0, "too_close_to_tell": 1}, "on_each_pair's_order": {"agree": 21, "disagree": 0}, "mean_difference": -0.121, "mean_absolute_difference_as_percent_of_the_mean_size": 9.0, "mean_absolute_difference_in_changes_between_members_as_percent_of_their_mean_size": 3.4}, "B2GP-PLYP-D3(BJ) against ωB97M-V": {"on_each_member's_sign": {"agree": 7, "disagree": 0}, "on_each_pair's_order": {"agree": 21, "disagree": 0}, "mean_difference": -0.0171, "mean_absolute_difference_as_percent_of_the_mean_size": 2.8, "mean_absolute_difference_in_changes_between_members_as_percent_of_their_mean_size": 4.3}, "CCSD(T) against ωB97M-V": {"on_each_member's_sign": {"agree": 7, "disagree": 0}, "on_each_pair's_order": {"agree": 21, "disagree": 0}, "mean_difference": -0.0629, "mean_absolute_difference_as_percent_of_the_mean_size": 4.9, "mean_absolute_difference_in_changes_between_members_as_percent_of_their_mean_size": 4.4}}}]}